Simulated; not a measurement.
{"formula": "CrRhIr", "space_group": "I4mm", "property": "magnetocrystalline anisotropy and orbital moments", "method": {"name": "r²SCAN with spin–orbit coupling, in the projected form, by second variation, summed by tetrahedra", "program": "dft", "known_error": "On 20 ferromagnetic metals in our tests, given their measured structures and orders, it had the measured easy direction for 16 and the anisotropy constant within a factor of two for 10, but another order can reverse its sign. r²SCAN has no unique form for spins that can tilt. On 60 random magnets with small cells, in the DFT code but with smearing, older PAW data and coarser k-meshes, the spin–orbit part in its multicollinear form, which we trust less, differed from the projected form's by a median of 21%, and had the other sign for 6. In the projected form, second variation came within 10% of self-consistent runs for 56 of the 58 of those that had both."}, "notes": ["In the calculated order, spins are opposed in all of the Cr–Cr pairs at 2.68 Å and in none at 3.80 Å. The real crystal's pattern can be another.", "With so heavy an element, second variation can be a third off a self-consistent result.", "The anisotropy is for 0 K, and includes the dipolar energy. We haven't tested the orbital moments against measurements.", "The remaining notes are on the crystal's structure and ground state.", "r²SCAN puts the magnetic metals Cr, Fe and Co too low in energy beside many of their compounds, so one that has been made can seem unstable, most of all where that element is among its competing phases.", "r²SCAN can give a metal moments that are too large, or that the real one lacks, and can choose the wrong order.", "r²SCAN's large moments on Cr made several metals' volumes over 5% too large in our tests."], "structure": {"cell": {"a": 2.684, "c": 11.367}, "sites": [["Cr", "2a", 0, 0, 0], ["Rh", "2a", 0, 0, 0.3353], ["Ir", "2a", 0, 0, 0.6632]], "relaxed_in": "r²SCAN", "starting_structure": "a calculated one from the Alexandria database"}, "values": {"anisotropy_constant_MJ_per_m3": 2.16, "anisotropy_energy_meV_per_magnetic_atom": 0.55, "easy_axis": "[1 −1 0]", "hard_axis": "c", "direction_is_clear_of_the_k_point_error": true, "orbital_moments_μB": {"spins along [1 −1 0]": {"Cr": 0.058, "Rh": 0.013, "Ir": 0.007}, "spins along [110]": {"Cr": 0.053, "Rh": 0.005, "Ir": 0.037}}}, "ground_state": {"method": "r²SCAN", "program": "dft", "energy_above_hull_meV_per_atom": 57, "magnetic_order": "antiferromagnetic"}, "notes_on_the_results": {"notes": ["Spin–orbit coupling is added to the collinear state by second variation. In r²SCAN the spin moments within atomic spheres are Cr ±2.54, Rh ±0.06, Ir ±0.05 μB.", "The easiest direction is [1 −1 0]. Spins along [110] cost 0.55 meV per magnetic atom more, and along c, the hardest, 1.89. The barrier between the first two is K = 2.16 MJ/m³, to within about 0.10 from the k-points and how they are summed. The order has less symmetry than the crystal, and this is for the domain whose spins are reversed by the shortest step along [1 −1 1] and kept by that along [111].", "In meV per magnetic atom, the energy along [110] less that along [1 −1 0] is made of +0.50 from spin–orbit coupling in second variation with smearing, +0.05 from removing the smearing and +0.00 from the dipolar fields between the atoms (without a sample's shape). Half the change in each element's spin–orbit energy is Cr +0.15, Rh −0.21, Ir +0.48. That splits what two elements cause together equally between them, and would add up to the first part if second order were exact.", "Orbital moments are means over a site's atoms, projected on orthogonalised (Löwdin) atomic orbitals, in second variation, and positive where parallel to the atom's spin.", "The dipolar part is summed over the spin density of the run without spin–orbit coupling. It leaves out each atom's field on itself, taking an atom to be all the points that lie nearest to it.", "In its projected form, r²SCAN sees the spin density only along the direction that is being tested, so a tilt of the spins away from that direction has no exchange field.", "The finest k-mesh has 15,552 points. The directions' energies are summed on it by tetrahedra, which have no smearing but converge more slowly with the k-mesh. The density, the spin and orbital moments and the elements' shares have a Gaussian smearing of 0.1 eV. The PAW data and the cutoff, of 627 eV, are the defaults of the DFT code."]}, "run_times": {"this_property": ["r²SCAN single point (6 atoms, 576 k-points, spin-polarised): 47 s on 4 vCPUs (Intel Xeon).", "NumPy and SciPy, dipolar sum over the spin density: 3 s on 4 vCPUs (Intel Xeon).", "r²SCAN single point with force-theorem magnetic anisotropy, continued from the converged state, 2 runs (6 atoms, 576 k-points, spin-polarised): 10 min (4,608-point k-mesh for the non-self-consistent bands) and 22 min (15,552-point k-mesh for the non-self-consistent bands) on 4 vCPUs (Intel Xeon).", "Together these used 2.2 vCPU-hours."]}}